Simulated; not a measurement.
{"formula": "NbPd6Al", "space_group": "P4/mmm", "property": "orbital make-up of the electronic states", "method": {"name": "r²SCAN, with Löwdin's projections of the states", "program": "our DFT code", "known_error": "In our tests on 61 crystals, our DFT code and VASP agreed within 0.05 eV on a centre and 1 point on a share nine times in ten, but another choice of orbitals often changes a share by 10 to 60% of itself, and typically moves a centre by 0.1 eV, or by 0.3 for an early metal's d and 0.7 for a metal's p."}, "notes": ["Our DFT code projects the states on free atoms' orbitals, made orthogonal by Löwdin's method, and our own script averages over energy, so counts and shares are approximate.", "A shell's centre is the mean energy of the middle 80% of its filled states, over all its element's atoms, and its marks are the means around their 10% and 90% points. Its count includes its share of the bonds, so a formally empty shell has one too.", "Energies are from the Fermi level, and states are counted down to −12 eV, or −17 for Nb 4d and Al 3p. A shell may have gaps between its marks, so its centre is a mean and needn't be a level. Weight in a distant band can pull a mark far out, and the centre too.", "Densities of states are of both spins, and are converged to about 5%, except beside narrow peaks and in dips. Those at the Fermi level are averaged over about 0.1 eV, so beside a steep edge they take in its tail.", "The rest of the states lies in shells that aren't named, such as most elements' outer s, or in no orbital, as between the atoms. Most metals' empty p shells aren't projected on, so their neighbours' counts and shares take in part of that weight."], "values": {"filled_shells": {"Nb 4d": {"electrons_per_atom": 3.9, "centre_eV": -3.61, "lower_mark_eV": -5.8, "upper_mark_eV": -1.0}, "Pd 4d": {"electrons_per_atom": 9.3, "centre_eV": -3.54, "lower_mark_eV": -5.5, "upper_mark_eV": -1.5}, "Al 3p": {"electrons_per_atom": 2.0, "centre_eV": -4.26, "lower_mark_eV": -6.3, "upper_mark_eV": -1.2}}, "states_at_the_fermi_level_per_eV_per_atom": 0.2, "mean_states_per_eV_per_atom_in_ranges_from_the_fermi_level": {"−1.5 to 0 eV": 0.59, "−0.3 to 0 eV": 0.17, "0 to 0.3 eV": 0.38, "0 to 1.5 eV": 0.77}, "shares_at_the_fermi_level_percent": {"Nb 4d": 33, "Pd 4d": 32, "Al 3p": 20, "the rest": 15}, "states_at_the_fermi_level_per_eV_per_atom_of_its_element": {"Nb 4d": 0.54, "Pd 4d": 0.086, "Al 3p": 0.33}}, "structure": {"cell": {"a": 3.908, "c": 7.795}, "sites": [["Nb", "1a", 0, 0, 0], ["Pd", "1c", 0.5, 0.5, 0], ["Pd", "1d", 0.5, 0.5, 0.5], ["Pd", "4i", 0, 0.5, 0.2495], ["Al", "1b", 0, 0, 0.5]], "relaxed_in": "r²SCAN", "starting_structure": "a calculated one from the Alexandria database"}, "ground_state": {"method": "r²SCAN", "program": "our DFT code", "energy_above_hull_meV_per_atom": 0, "magnetic_order": "none"}, "notes_on_the_results": {"notes": ["Within 1.5 eV of the Fermi level the density of states, per eV and atom and averaged over about 0.1 eV, is highest (1.19) at +1.05 eV. It stays above half of that from +0.28 to +1.33 eV. Within 1.5 eV of the Fermi level it is lowest (0.14) at −0.35 eV."]}, "run_times": {"this_property": ["Our DFT code, r²SCAN single point with density of states (8 atoms, 405 k-points, 2,601-point k-mesh for the density of states): 12 s on 16 vCPUs (AMD EPYC)."]}}